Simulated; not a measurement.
{"formula": "Ba2Hf7O16", "space_group": "R-3", "property": "effective masses", "method": {"name": "r²SCAN without spin–orbit coupling or phonons, as the bare bands' conductivity masses, averaged over each edge's carriers at 300 K", "program": "The DFT code and BoltzTraP2 26.3.1", "known_error": "We have no test on bands as narrow as its holes', whose masses depend strongly on the functional, and whose real carriers often hop as small polarons, while in our tests the electrons' masses of 12 semiconductors were 8% off HSE06's."}, "notes": ["A carrier's mass is the harmonic mean over directions.", "The distance to the next band is the least at one k-point, among the states within 0.1 eV of the edge.", "Values are capped at 50 mₑ. A heavier mass is only rough, and the interpolation's noise can make it far too light.", "Coordinates of k are in the reciprocal axes of the conventional cell.", "The remaining notes are on the crystal's structure and ground state.", "The gap in r²SCAN is typically 20 to 30% too narrow, by our tests."], "values": {"electron_mass_mₑ": 1.6, "electron_masses_by_direction_mₑ": {"in the ab plane": 1.1, "along c": "over 50"}, "electron_density_of_states_mass_mₑ": 4.5, "effective_density_of_conduction_states_at_300_K_per_cm3": 2.4e+20, "conduction_bottom_at": "near k = (0.67, −0.34, 0.51)", "distance_to_the_next_conduction_band_eV": 0.49, "hole_mass_mₑ": 3.6, "hole_masses_by_direction_mₑ": {"in the ab plane": 2.6, "along c": 15}, "hole_density_of_states_mass_mₑ": 4.2, "effective_density_of_valence_states_at_300_K_per_cm3": 2.2e+20, "valence_top_at": "zone-boundary point k = (0, 0, 1.5)", "distance_to_the_next_valence_band_eV": 0.02}, "structure": {"cell": {"a": 6.437, "c": 27.028}, "sites": [["Ba", "6c", 0, 0, 0.3339], ["Hf", "3a", 0, 0, 0], ["Hf", "18f", 0.0028, 0.3672, 0.8835], ["O", "6c", 0, 0, 0.2337], ["O", "6c", 0, 0, 0.4328], ["O", "18f", 0.0053, 0.2677, 0.9549], ["O", "18f", 0.0126, 0.285, 0.1373]], "relaxed_in": "r²SCAN", "starting_structure": "a calculated one from the Materials Project"}, "ground_state": {"method": "r²SCAN", "program": "dft", "energy_above_hull_meV_per_atom": 46, "magnetic_order": "none"}, "notes_on_the_results": {"notes": ["Electrons, whose edge lies at a point near k = (0.67, −0.34, 0.51): 1.05 mₑ in the ab plane and 86 along c, with a harmonic mean of 1.56. Their density-of-states mass, with all bands and valleys, is 4.51 mₑ. At the edge's own wavevector, the next band lies 0.68 eV higher. Among the states within 0.1 eV of the edge, that vertical distance falls to about 0.49 eV."]}, "run_times": {"this_property": ["r²SCAN single point with band energies, 5 runs (25 atoms, 32 k-points): from 10 s (bands at 35 k-points) to 57 s (bands at 320 k-points) on 16 vCPUs (AMD EPYC), summing to 2.7 min.", "r²SCAN single point with band energies (25 atoms, 32 k-points, bands at 1 k-point): 12 s on 4 vCPUs (AMD EPYC).", "BoltzTraP2, band interpolation and Boltzmann transport (25 atoms, 8 bands, 516 irreducible k-points): 5 s on 4 vCPUs (Intel Xeon).", "Together these used 45 vCPU-minutes."]}}